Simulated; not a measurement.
{"formula": "YCo2SiB", "space_group": "I4mm", "property": "Bader charges", "method": {"name": "r²SCAN, with Bader's analysis of the density", "program": "our DFT code", "known_error": "In our tests on over 100 crystals, our DFT code's and VASP's mean charges of an element differed by 0.01 e in the median, and by about 0.3 e at most, in perchlorates, where our DFT code's match a calculation with all the electrons."}, "notes": ["A Bader charge is not an oxidation state: in a salt it's usually smaller, and in an alloy it also counts how the atoms share the space.", "Our own script averages the atoms' charges, and gives any maximum of the density on a bond between two like atoms of a non-metal or metalloid to those atoms.", "Electrons between the atoms, as in an electride, count as an atom's unless the density has a maximum there.", "The remaining notes are on the crystal's structure and ground state.", "r²SCAN puts the magnetic metals Cr, Fe and Co too low in energy beside many of their compounds, so one that has been made can seem unstable, most of all where that element is among its competing phases."], "structure": {"cell": {"a": 3.706, "c": 9.368}, "sites": [["Y", "2a", 0, 0, 0], ["Co", "4b", 0, 0.5, 0.2316], ["Si", "2a", 0, 0, 0.3635], ["B", "2a", 0, 0, 0.6315]], "relaxed_in": "r²SCAN", "starting_structure": "a calculated one from the Open Quantum Materials Database"}, "values": {"mean_charges_e": {"Y": 1.71, "Co": -0.45, "Si": -0.13, "B": -0.68}, "mean_basin_volumes_Å3": {"Y": 13.5, "Co": 12.6, "Si": 14.7, "B": 10.9}}, "ground_state": {"method": "r²SCAN", "program": "our DFT code", "energy_above_hull_meV_per_atom": 72, "magnetic_order": "none"}, "run_times": {"this_property": ["Our DFT code, r²SCAN single point with Bader charges (5 atoms, 1,600 k-points): 22 s on 4 vCPUs (AMD EPYC)."]}}